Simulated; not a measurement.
{"formula": "PbFe(SeO4)2", "space_group": "C2/m", "property": "electric field gradients and quadrupole couplings", "method": {"name": "r²SCAN+U (U = 2.5 eV on Fe)", "program": "dft", "known_error": "In our tests on 74 crystals, none a known magnet or with a U, 83 quadrupole couplings lay typically 10% from the measured ones, but small ones can be far off, and in four salts with nearly degenerate d orbitals Fe's Mössbauer splittings were mostly 1.6 to 3 times too large."}, "notes": ["The gradients are for atoms at rest. Vzz is the tensor's principal value of largest size. A coupling is the size of eQVzz/h, for the isotope's tabulated quadrupole moment Q (Stone, IAEA, INDC(NDS)-0833, 2021). A site's number counts its element's sites in the structure's order.", "Spin–orbit coupling is left out, which can move the gradients at and beside Pb. In our tests it moved some heavy elements' by next to nothing, and Bi's in Bi₂Se₃ by over half.", "We haven't compared a gradient at Pb with measurement, so the known error doesn't cover it.", "The gradients are those of the magnetic state, whose order, uneven filling of the orbitals or slight distortion can give a site a gradient or an asymmetry that the structure's symmetry forbids. Where it makes a site's atoms differ, the largest is given. An NQR line leaves out the hyperfine field of that order, which would split it.", "The remaining notes are on the crystal's structure and ground state.", "In our tests on oxides, the gap in r²SCAN with a U missed measured ones by 0.5 eV on average, and was about as often too wide as too narrow.", "With spin–orbit coupling a gap in r²SCAN+U is usually too narrow, so it needn't be nearer the real one than the gap without.", "r²SCAN+U can choose the wrong magnetic order, or give one to a crystal that really has none."], "caution": "The crystal's structure or ground state is in some doubt; see the notes after the results.", "structure": {"cell": {"a": 8.346, "b": 5.61, "c": 7.545, "beta": 94.3}, "sites": [["Pb", "2a", 0, 0, 0], ["Fe", "2c", 0, 0, 0.5], ["Se", "4i", 0.3704, 0, 0.7185], ["O", "4i", 0.2432, 0, 0.5436], ["O", "4i", 0.2935, 0, 0.9127], ["O", "8j", 0.016, 0.257, 0.2872]], "relaxed_in": "r²SCAN+U (U = 2.5 eV on Fe)", "starting_structure": "a calculated one, made by putting other elements into a structure from the Materials Project or the Crystallography Open Database and relaxing it with the learned potential PET-OMat"}, "values": {"sites": {"Pb": {"Vzz_1e21_V_per_m2": -16.9, "asymmetry": 0.05}, "Fe": {"Vzz_1e21_V_per_m2": 16.8, "asymmetry": 0.67}, "Se": {"Vzz_1e21_V_per_m2": -1.27, "asymmetry": 0.55}, "O1": {"Vzz_1e21_V_per_m2": 18.0, "asymmetry": 0.23, "Vzz_axis": "towards a neighbouring Se", "isotope": "17O", "quadrupole_coupling_size_MHz": 11.2, "highest_NQR_line_MHz": 3.32}, "O2": {"Vzz_1e21_V_per_m2": 17.5, "asymmetry": 0.13, "Vzz_axis": "towards a neighbouring Se", "isotope": "17O", "quadrupole_coupling_size_MHz": 10.8, "highest_NQR_line_MHz": 3.24}, "O3": {"Vzz_1e21_V_per_m2": 16.9, "asymmetry": 0.18, "Vzz_axis": "towards a neighbouring Se", "isotope": "17O", "quadrupole_coupling_size_MHz": 10.5, "highest_NQR_line_MHz": 3.12}}}, "ground_state": {"method": "r²SCAN+U", "program": "dft", "energy_above_hull_meV_per_atom": 54, "magnetic_order": "antiferromagnetic"}, "notes_on_the_results": {"notes": ["By Löwdin's projections, O1's p orbital along the axis of Vzz holds 1.39 electrons, and the two across it 1.82 each on average; O2's p orbital along the axis of Vzz holds 1.36 electrons, and the two across it 1.80 each on average; O3's p orbital along the axis of Vzz holds 1.39 electrons, and the two across it 1.81 each on average. These counts move charge from anions to cations, so they compare only between sites with like neighbours, and to about 0.03 electron. In our tests such counts followed large changes of a gradient, but not always those of about 10%.", "The remaining notes are on the crystal's structure and ground state.", "The electrons with a U may settle in several states, and this is the lowest that a search found in this cell."]}, "run_times": {"this_property": ["r²SCAN+U single point with electric field gradients (24 atoms, 128 k-points, spin-polarised): 93 s on 16 vCPUs (Intel Xeon).", "r²SCAN+U single point (24 atoms, 128 k-points, spin-polarised): 92 s on 16 vCPUs (Intel Xeon).", "Together these used 49 vCPU-minutes."]}}